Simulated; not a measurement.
{"formula": "Sc6C2ON2", "space_group": "C2/m", "property": "Bader charges", "method": {"name": "r²SCAN, with Bader's analysis of the density", "program": "our DFT code", "known_error": "In our tests on over 100 crystals, our DFT code's and VASP's mean charges of an element differed by 0.01 e in the median, and by about 0.3 e at most, in perchlorates, where our DFT code's match a calculation with all the electrons."}, "notes": ["Sites are numbered by element in the order of the structure's list, and are given only where an element's atoms differ by 0.05 e or more.", "A Bader charge is not an oxidation state: in a salt it's usually smaller, and in an alloy it also counts how the atoms share the space.", "Our own script averages the atoms' charges, and gives any maximum of the density on a bond between two like atoms of a non-metal or metalloid to those atoms.", "Electrons between the atoms, as in an electride, count as an atom's unless the density has a maximum there."], "values": {"mean_charges_e": {"Sc": 1.71, "C": -2.17, "O": -1.49, "N": -1.94}, "charges_of_unlike_sites_e": {"Sc1": 1.76, "Sc2": 1.69}, "mean_basin_volumes_Å3": {"Sc": 10.2, "C": 16.9, "O": 13.1, "N": 15.1}, "electrons_outside_the_atoms_per_formula_unit": 0.58}, "structure": {"cell": {"a": 5.626, "b": 9.732, "c": 5.587, "beta": 109.45}, "sites": [["Sc", "4i", 0.2377, 0, 0.763], ["Sc", "8j", 0.2457, 0.1773, 0.2497], ["C", "4g", 0, 0.3345, 0], ["O", "2a", 0, 0, 0], ["N", "4h", 0, 0.1653, 0.5]], "relaxed_in": "r²SCAN", "starting_structure": "a calculated one from the Alexandria database"}, "ground_state": {"method": "r²SCAN", "program": "our DFT code", "energy_above_hull_meV_per_atom": 13, "magnetic_order": "none"}, "notes_on_the_results": {"notes": ["The density has maxima away from the nuclei, whose 0.58 electrons per formula unit belong to no atom.", "The basins leave out 4% of the cell, where the density is under 0.001 electrons per bohr³ or belongs to no atom."]}, "run_times": {"this_property": ["Our DFT code, r²SCAN single point with Bader charges (11 atoms, 600 k-points): 12 s on 16 vCPUs (AMD EPYC)."]}}